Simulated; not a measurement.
{"formula": "Ca2MnNbO6", "space_group": "P2_1/m", "property": "effective masses", "method": {"name": "r²SCAN+U without spin–orbit coupling or phonons, as the bare bands' conductivity masses, averaged over each edge's carriers at 300 K", "program": "The DFT code and BoltzTraP2 26.3.1"}, "notes": ["A carrier's mass is the harmonic mean over directions.", "The distance to the next band is the least at one k-point, among the states within 0.1 eV of the edge.", "The moments are held in their order, which a real crystal may have lost at 300 K. Another order, even of nearly the same energy, can halve or double a heavy mass.", "These masses can depend strongly on the U, and with the same U two codes differed by a quarter in one of our tests. Real carriers in such a crystal may hop as small polarons, which are left out.", "The remaining notes are on the crystal's structure and ground state.", "In our tests on oxides, the gap in r²SCAN with a U missed measured ones by 0.5 eV on average, and was about as often too wide as too narrow.", "r²SCAN+U can choose the wrong magnetic order, or give one to a crystal that really has none."], "caution": "Some of these results are doubtful; see the notes after them.", "structure": {"cell": {"a": 5.452, "b": 7.629, "c": 5.677, "beta": 93.92}, "sites": [["Ca", "2e", 0.0063, 0.25, 0.4319], ["Ca", "2e", 0.4829, 0.25, 0.9514], ["Mn", "2a", 0, 0, 0], ["Nb", "2d", 0.5, 0, 0.5], ["O", "2e", 0.5985, 0.25, 0.5295], ["O", "2e", 0.908, 0.25, 0.0244], ["O", "4f", 0.2188, 0.0477, 0.6853], ["O", "4f", 0.2959, 0.0479, 0.2015]], "relaxed_in": "r²SCAN+U (U = 1.7 eV on Mn)", "starting_structure": "a calculated one from the Open Quantum Materials Database"}, "values": {"electron_mass_mₑ": 1.8, "electron_masses_by_direction_mₑ": {"along b": 0.69, "at 7° from [101]": 6.0, "at 4° from [10−1]": 43}, "electron_density_of_states_mass_mₑ": 3.9, "effective_density_of_conduction_states_at_300_K_per_cm3": 2e+20, "distance_to_the_next_conduction_band_of_its_spin_eV": 1.02, "hole_mass_mₑ": 5.8, "hole_masses_by_direction_mₑ": {"at 5° from a": 2.9, "along b": 7.0, "at 5° from the normal to the ab plane": 31}, "hole_density_of_states_mass_mₑ": 5.6, "effective_density_of_valence_states_at_300_K_per_cm3": 3.4e+20, "distance_to_the_next_valence_band_of_its_spin_eV": 0.01}, "ground_state": {"method": "r²SCAN+U", "program": "dft", "energy_above_hull_meV_per_atom": 14, "magnetic_order": "antiferromagnetic"}, "notes_on_the_results": {"notes": ["The gap of these bands, 0.97 eV, is well under HSE06's, 2.36, but HSE06 can overstate the gaps of such compounds, so either may be the nearer.", "The magnetic cell is twice as large as the crystal's primitive cell. That folds the bands, so the next band can be the same one, brought from another wavevector."], "on_the_method": {"known_error": "We have no test on magnets or on bands as narrow as its holes', whose masses depend strongly on the functional and the U, and whose real carriers often hop as small polarons."}}, "run_times": {"this_property": ["r²SCAN+U single point with band energies, 5 runs (40 atoms, 84 k-points, spin-polarised): from 70 s (bands at 40 k-points) to 3.9 min (bands at 320 k-points) on 16 vCPUs (AMD EPYC), summing to 14 min.", "BoltzTraP2, band interpolation and Boltzmann transport (40 atoms, 6 bands, 540 irreducible k-points): 4 s on 4 vCPUs (AMD EPYC).", "Together these used 3.7 vCPU-hours."]}}